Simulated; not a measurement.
{"formula": "Ga3AlN4", "space_group": "P-43m", "property": "vacancy", "of": {"defect": "N vacancy", "charge": 0}, "method": {"name": "r²SCAN supercell, relaxed in a fixed cell", "program": "dft", "known_error": "In 25 pure metals the vacancy's energy was 0.3 eV from the measured one on average and up to 1.1 eV off, and five vacancies other than O's in compounds with a gap were 0.2 to 1.1 eV too low; no alloy or metallic compound was checked, and of magnetic compounds only two oxides, whose O vacancies were 0.3 and 0.9 eV too high."}, "notes": ["It is in a supercell of 72 atoms that repeats every 10.0 Å.", "In the compound the chemical potential of N is at most its element's, and wherever it is lower, the vacancy costs less by as much.", "Only the neutral defect was calculated, though in a crystal with a gap a charged one may cost less.", "The remaining notes are on the crystal's structure and ground state.", "The gap in r²SCAN is typically 20 to 30% too narrow, by our tests."], "caution": "Some of these results are doubtful; see the notes after them.", "structure": {"cell": {"a": 4.466}, "sites": [["Ga", "3c", 0, 0.5, 0.5], ["Al", "1a", 0, 0, 0], ["N", "4e", 0.2447, 0.2447, 0.2447]], "relaxed_in": "r²SCAN", "starting_structure": "a calculated one from the Open Quantum Materials Database"}, "values": {"formation_energy_with_its_atom_put_in_its_element_eV": 4.65, "the_same_with_no_atom_moved_eV": 4.69, "element_as": "N₂ molecules", "change_of_net_moment_muB": 1.0}, "ground_state": {"method": "r²SCAN", "program": "dft", "energy_above_hull_meV_per_atom": 12, "magnetic_order": "none"}, "notes_on_the_results": {"notes": ["In the unrelaxed cell, electrons or holes crowd the bands, for which our own rough estimate has taken 0.25 eV off. Without such corrections, relaxing gains 0.28 eV.", "Relaxing moves the nearest atoms: 1 Al by 0.03 Å outwards; 3 Ga by 0.08 Å inwards.", "The crystal's gap in r²SCAN is 2.82 eV, and the vacancy leaves 1.0 electrons in it, about 2.4 eV above the valence band.", "A learned potential (PET-OMat) gave DFT its first guess, and found no other low minimum by pushing the atoms around this vacancy.", "The remaining notes are on the crystal's structure and ground state.", "Another structure of this formula, one from the Materials Project in space group Pm, lies 8 meV per atom below the crystal."]}, "run_times": {"this_property": ["The learned potential PET-OMat, relaxations of a supercell with a vacancy (71 atoms, 1 defect position): 34 s on 16 vCPUs (AMD EPYC).", "r²SCAN relaxation in a fixed cell, 3 runs (9 k-points): from 21 s (72 atoms, 4 steps) to 52 s (71 atoms, spin-polarised, 5 steps) on 16 vCPUs (AMD EPYC), summing to 1.9 min.", "r²SCAN single point, 4 runs (71 atoms, spin-polarised): from 27 s (9 k-points) to 69 s (3×3×3 k-mesh) on 16 vCPUs (AMD EPYC), summing to 2.8 min.", "r²SCAN single point, 2 runs (8 atoms): 4 s (81 k-points) and 12 s (243 k-points) on 4 vCPUs.", "Together these used 85 vCPU-minutes.", "Its runs, timed or not, include those on the perfect crystal, but not any shared ones behind its element's energy."]}}